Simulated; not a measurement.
{"formula": "Gd2MgIrO6", "space_group": "P2_1/c", "property": "band gap and magnetic moments under pressure", "method": {"name": "r²SCAN, from cells of slightly less and more volume with the shape and atoms relaxed, at 0 K", "program": "dft", "known_error": "In our tests of r²SCAN on nine mostly stiff crystals without moments, the gap's dE/d ln V was on average 1.0 eV from the measured one and its dE/dP 7 meV per GPa, though a soft crystal's error per GPa can be many times that, and those tests say nothing of a magnet's slopes."}, "notes": ["The remaining notes are on the crystal's structure and ground state.", "The ground state's two gaps alone don't show whether spin–orbit coupling has inverted the bands.", "The magnetic orders were compared without spin–orbit coupling, which is strong on Ir, and can change which is lowest.", "r²SCAN can choose the wrong magnetic order, or give one to a crystal that really has none."], "caution": "Some of these results are doubtful; see the notes after them.", "structure": {"cell": {"a": 5.354, "b": 5.706, "c": 9.354, "beta": 125.04}, "sites": [["Gd", "4e", 0.2704, 0.0707, 0.7475], ["Mg", "2a", 0, 0, 0], ["Ir", "2d", 0.5, 0, 0.5], ["O", "4e", 0.1426, 0.0354, 0.2529], ["O", "4e", 0.2466, 0.6988, 0.0569], ["O", "4e", 0.3719, 0.2024, 0.0562]], "relaxed_in": "r²SCAN", "starting_structure": "a calculated one from the Materials Project"}, "values": {"gap_slope_with_pressure_meV_per_GPa": -4.5, "gap_slope_with_log_volume_eV": 0.81, "least_direct_gap_slope_with_log_volume_eV": 0.91, "log_moment_slope_with_log_volume": 0.04, "hydrostatic_bulk_modulus_GPa": 179}, "ground_state": {"method": "r²SCAN", "program": "dft", "energy_above_hull_meV_per_atom": 13, "band_gap_eV": 0.09, "band_gap_with_spin_orbit_eV": 0.12, "magnetic_order": "ferrimagnetic", "kind_of_order_is_decided_in_this_method": false}, "notes_on_the_results": {"notes": ["With 1% less and more volume (steps of 0.01 in ln V), and the shape and atoms relaxed, in the same magnetic order, the pressure changes by +1.83 and −1.74 GPa, which is a bulk modulus of 179 GPa. Each 1% of volume changes a by 0.39%, b by 0.23% and c by 0.40%, and the angles too.", "The r²SCAN gap changes by −8 meV when squeezed and by +8 meV when stretched, so dE/d ln V is 0.81 eV and dE/dP is −4.5 meV per GPa.", "The least direct gap changes by −9 meV when squeezed and by +9 meV when stretched, so its dE/d ln V is 0.91 eV and its dE/dP is −5.1 meV per GPa.", "The integral of the spin density's size, which is 1.51 μB per atom, changes by −0.04% when squeezed and by +0.04% when stretched, so d ln m/d ln V is 0.04. The net moment doesn't change.", "A slope of under 1 eV in the volume is within the method's error, so even its sign is unsure.", "Spin–orbit coupling may invert the bands, and these values, which leave it out, could then be far off.", "The remaining notes are on the crystal's structure and ground state.", "The magnetic order is undecided, since the lowest states are too close to rank with confidence.", "The gap depends on the order: in r²SCAN and on the same k-points, another state, with opposed spins and no net moment, has a gap that is 0.19 eV wider.", "Without a U, the gap in r²SCAN of a compound with moments on an open d shell can be several times too narrow."]}, "run_times": {"this_property": ["r²SCAN relaxation in a fixed cell, 9 runs (20 atoms, 168 k-points, spin-polarised): from 23 s (2 steps) to 89 s (4 steps) on 16 vCPUs, summing to 7.7 min.", "r²SCAN single point with band energies, 3 runs (20 atoms, 168 k-points, bands at 170 k-points, spin-polarised): 33 to 39 s each on 16 vCPUs (AMD EPYC), summing to 1.8 min.", "Together these used 2.5 vCPU-hours."]}}